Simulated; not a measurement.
{"formula": "Ag2AuBr6", "space_group": "P2_1/c", "property": "Bader charges", "method": {"name": "r²SCAN+rVV10, with Bader's analysis of the density", "program": "our DFT code", "known_error": "In our tests on over 100 crystals, our DFT code's and VASP's mean charges of an element differed by 0.01 e in the median, and by about 0.3 e at most, in perchlorates, where our DFT code's match a calculation with all the electrons."}, "notes": ["Sites are numbered by element in the order of the structure's list, and are given only where an element's atoms differ by 0.05 e or more.", "A Bader charge is not an oxidation state: in a salt it's usually smaller, and in an alloy it also counts how the atoms share the space.", "Our own script averages the atoms' charges, and gives any maximum of the density on a bond between two like atoms of a non-metal or metalloid to those atoms.", "Electrons between the atoms, as in an electride, count as an atom's unless the density has a maximum there.", "The values leave out spin–orbit coupling."], "caution": "The crystal's structure or ground state is in some doubt; see the notes after the results.", "structure": {"cell": {"a": 6.479, "b": 6.881, "c": 12.5, "beta": 115.49}, "sites": [["Ag", "4e", 0.3425, 0.1435, 0.8301], ["Au", "2a", 0, 0, 0], ["Br", "4e", 0.1067, 0.1958, 0.4335], ["Br", "4e", 0.2148, 0.6868, 0.4116], ["Br", "4e", 0.4396, 0.0161, 0.2759]], "relaxed_in": "r²SCAN+rVV10", "starting_structure": "a calculated one from the Alexandria database"}, "values": {"mean_charges_e": {"Ag": 0.6, "Au": 0.53, "Br": -0.29}, "charges_of_unlike_sites_e": {"Br1": -0.23, "Br2": -0.25, "Br3": -0.39}, "mean_basin_volumes_Å3": {"Ag": 20.6, "Au": 20.5, "Br": 31.6}}, "ground_state": {"method": "r²SCAN+rVV10", "program": "our DFT code", "energy_above_hull_meV_per_atom": 24, "magnetic_order": "none"}, "notes_on_the_results": {"notes": ["The remaining notes are on the crystal's structure and ground state.", "In our runs, under 1% of the halogen-rich crystals that began from a measured structure were metals without moments. So the real crystal may distort, split its valences or take moments, and have a gap, though HSE06 seldom opened one in such a metal's own structure."]}, "run_times": {"this_property": ["Our DFT code, r²SCAN+rVV10 single point with Bader charges (18 atoms, 180 k-points): 31 s on 16 vCPUs (Intel Xeon)."]}}